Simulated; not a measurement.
{"formula": "Bi2S6O21", "space_group": "P-1", "property": "band gap under pressure", "method": {"name": "r²SCAN, from cells of slightly less and more volume with the shape and atoms relaxed, at 0 K", "program": "dft", "known_error": "In our tests of r²SCAN on nine mostly stiff crystals without moments, the gap's dE/d ln V was on average 1.0 eV from the measured one and its dE/dP 7 meV per GPa, though a soft crystal's error per GPa can be many times that."}, "notes": ["The slopes leave out spin–orbit coupling, which can change them.", "The remaining notes are on the crystal's structure and ground state.", "With spin–orbit coupling a gap in r²SCAN is usually too narrow, so it needn't be nearer the real one than the gap without."], "caution": "The crystal's structure or ground state is in some doubt; see the notes after the results.", "values": {"gap_slope_with_pressure_meV_per_GPa": 83.4, "gap_slope_with_log_volume_eV": -2.42, "least_direct_gap_slope_with_log_volume_eV": -2.51, "hydrostatic_bulk_modulus_GPa": 29.0}, "structure": {"cell": {"a": 6.623, "b": 10.239, "c": 11.66, "alpha": 90.78, "beta": 96.42, "gamma": 94.46}, "sites": [["Bi", "2i", 0.0821, 0.0927, 0.2639], ["Bi", "2i", 0.3326, 0.4138, 0.7196], ["S", "2i", 0.0812, 0.8112, 0.4512], ["S", "2i", 0.1413, 0.445, 0.2375], ["S", "2i", 0.172, 0.1672, 0.9297], ["S", "2i", 0.2023, 0.6686, 0.9063], ["S", "2i", 0.4268, 0.0694, 0.7733], ["S", "2i", 0.4586, 0.7022, 0.5398], ["O", "2i", 0.0028, 0.9106, 0.1304], ["O", "2i", 0.0054, 0.5087, 0.6904], ["O", "2i", 0.0236, 0.422, 0.1108], ["O", "2i", 0.0314, 0.8035, 0.569], ["O", "2i", 0.0747, 0.2476, 0.6344], ["O", "2i", 0.16, 0.9409, 0.42], ["O", "2i", 0.1761, 0.7761, 0.8259], ["O", "2i", 0.1834, 0.1666, 0.0529], ["O", "2i", 0.206, 0.2969, 0.8826], ["O", "2i", 0.2148, 0.3203, 0.2734], ["O", "2i", 0.2256, 0.703, 0.0254], ["O", "2i", 0.2433, 0.0081, 0.707], ["O", "2i", 0.2609, 0.7162, 0.442], ["O", "2i", 0.306, 0.5423, 0.2217], ["O", "2i", 0.3455, 0.5789, 0.8708], ["O", "2i", 0.3702, 0.0881, 0.9049], ["O", "2i", 0.3736, 0.6258, 0.6294], ["O", "2i", 0.4087, 0.0141, 0.2096], ["O", "2i", 0.4178, 0.3733, 0.5282], ["O", "2i", 0.4577, 0.1683, 0.426], ["O", "2i", 0.4846, 0.1992, 0.7338]], "relaxed_in": "r²SCAN", "starting_structure": "a calculated one from the Materials Project"}, "ground_state": {"method": "r²SCAN", "program": "dft", "energy_above_hull_meV_per_atom": 0, "band_gap_eV": 4.92, "band_gap_with_spin_orbit_eV": 3.78, "magnetic_order": "none"}, "notes_on_the_results": {"notes": ["With 2% less and more volume (steps of 0.02 in ln V), and the shape and atoms relaxed, the pressure changes by +0.64 and −0.52 GPa, which is a bulk modulus of 29.0 GPa. Each 1% of volume changes a by 0.31%, b by 0.09% and c by 0.53%, and the angles too.", "The r²SCAN gap changes by +52 meV when squeezed and by −45 meV when stretched, so dE/d ln V is −2.42 eV and dE/dP is 83.4 meV per GPa.", "The least direct gap changes by +52 meV when squeezed and by −48 meV when stretched, so its dE/d ln V is −2.51 eV and its dE/dP is 86.6 meV per GPa.", "The remaining notes are on the crystal's structure and ground state.", "The ground state's band edges weren't searched for again with spin–orbit coupling, so its gap with that may be too wide.", "Without spin–orbit coupling, a wide gap in r²SCAN of an oxide of Bi is typically within about 10% of the measured edge of absorption."]}, "run_times": {"this_property": ["r²SCAN relaxation in a fixed cell, 11 runs (58 atoms, 60 k-points): from 43 s (1 step) to 3.4 min (8 steps) on 16 vCPUs (AMD EPYC), summing to 26 min.", "r²SCAN single point with band energies, 3 runs (58 atoms): from 24 s (12 k-points, bands at 41 k-points) to 28 s (16 k-points, bands at 41 k-points) on 16 vCPUs (AMD EPYC), summing to 80 s.", "Together these used 7.2 vCPU-hours."]}}